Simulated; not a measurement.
{"formula": "CaF2", "space_group": "Pnma", "property": "point defect", "of": {"defect": "S on F's site", "site": ["F", "4c", 0.479, 0.25, 0.8355]}, "method": {"name": "HSE06 supercell at one k-point, with the atoms held where r²SCAN left them after a search in PBEsol, and corrected for its size", "program": "VASP 6.6.1, with our DFT code for the band gap and the permittivities, and pydefect 0.10.1 for the correction", "known_error": "Only two deep acceptors' levels were checked, which were 0.06 and 0.13 eV deeper than measured."}, "notes": ["The remaining notes are on the crystal's structure and ground state.", "A real form can lie above another if it is made at high pressure or temperature. DFT can also misrank two forms, as r²SCAN puts rutile above anatase, and hcp Co above bcc.", "The gap of a halide in r²SCAN is typically 25 to 35% too narrow, by our tests."], "caution": "Some of these results are doubtful; see the notes after them.", "structure": {"cell": {"a": 5.927, "b": 3.563, "c": 6.972}, "sites": [["Ca", "4c", 0.2492, 0.25, 0.111], ["F", "4c", 0.3573, 0.25, 0.426], ["F", "4c", 0.479, 0.25, 0.8355]], "relaxed_in": "r²SCAN", "starting_structure": "a calculated one from the Materials Project"}, "values": {"host_band_gap_eV": 10.02, "stable_charges": [3, 2, 1, 0, -1], "further_charges_may_be_stable": true, "transition_levels": [{"charges": "+3/+2", "above_valence_band_eV": 2.58, "below_conduction_band_eV": 7.44}, {"charges": "+2/+1", "above_valence_band_eV": 2.58, "below_conduction_band_eV": 7.44}, {"charges": "+1/0", "above_valence_band_eV": 3.61, "below_conduction_band_eV": 6.41}, {"charges": "0/-1", "above_valence_band_eV": 4.62, "below_conduction_band_eV": 5.4}]}, "ground_state": {"method": "r²SCAN", "program": "our DFT code", "energy_above_hull_meV_per_atom": 35, "magnetic_order": "none"}, "notes_on_the_results": {"notes": ["Charges from +3 to −1 were calculated, in a supercell of 72 atoms whose images lie 9.8 Å apart. There, at one mean-value k-point, away from Γ, VASP relaxed 17 defect structures with PBEsol, and then, with r²SCAN, the best at each charge that the defect held. A relaxation stops, often at its first step in the second functional, once it is predicted to gain under 4 meV more in the first or 8 meV in the second, and that gain is counted. One that runs out of steps may have up to 50 meV left. The size correction (after Kumagai and Oba) uses a static permittivity of 10.0 to 11.6 by axis. Of two sites it is on the one that is lowest at a charge of −1, by 0.82 eV in PBEsol. Its other charges were started only there, and on another site its levels may differ.", "VASP then ran HSE06 on five of the defect's structures and on the perfect cell, with the atoms held. Those are the states that were stable in r²SCAN or might become so, and the hybrid hasn't tested any other charge. The valence-band top is the perfect cell's highest level, moved by r²SCAN's step from its k-point to the true top, and the gap of 10.0 eV is HSE06's by our DFT code.", "As the Fermi level rises through the gap, the defect's charge goes from +3 to +2, then +1, then 0, then −1. (+3/+2) lies 2.58 eV above the valence-band top and 7.44 eV below the conduction-band bottom. (+2/+1) lies 2.58 eV above the valence-band top and 7.44 eV below the conduction-band bottom. (+1/0) lies 3.61 eV above the valence-band top and 6.41 eV below the conduction-band bottom. (0/−1) lies 4.62 eV above the valence-band top and 5.40 eV below the conduction-band bottom.", "Counting from the valence-band top, the study from r²SCAN's energies, in the same gap, has (+3/+2) at 2.41 eV; (+2/+1) at 2.61 eV; (+1/0) at 3.39 eV; (0/−1) at 4.65 eV.", "At a charge of −1, it has 5 Ca at 2.58 to 2.68 Å and 6 F at 2.85 to 2.98 Å, where F had 5 Ca at 2.35 to 2.73 Å and 6 F at 2.73 to 2.94 Å. At a charge of 0, with one unpaired electron and 79% of the atoms' spin on one S, it has 5 Ca at 2.66 to 2.74 Å and 10 F at 2.70 to 3.24 Å, where F had 5 Ca at 2.35 to 2.73 Å and 10 F at 2.73 to 3.19 Å. At a charge of +1, it has 4 F at 1.95 to 2.87 Å and 2 Ca at 2.65 to 2.76 Å, where F had 5 Ca at 2.35 to 2.73 Å and 5 F at 2.73 to 2.79 Å (of which 3 Ca are now 2.72 to 2.98 Å away and 1 F is now 3.09 Å away), and lies 0.3 Å off the site, and one F atom has moved 0.9 Å towards the defect's site. At a charge of +2, with one unpaired electron and 71% of the atoms' spin on one S, it has 4 F at 1.85 to 2.56 Å and 2 Ca at 2.68 to 2.81 Å, where F had 5 Ca at 2.35 to 2.73 Å and 5 F at 2.73 to 2.79 Å (of which 3 Ca are now 2.82 to 3.12 Å away and 1 F is now 3.13 Å away), and lies 0.4 Å off the site, and one F atom has moved 1.0 Å towards the defect's site. At a charge of +3, it has 4 F at 1.80 to 2.04 Å and 2 Ca at 2.74 Å, where F had 5 Ca at 2.35 to 2.73 Å and 5 F at 2.73 to 2.79 Å (of which 3 Ca are now 2.94 to 3.03 Å away and 1 F is now 3.18 Å away), and lies 0.5 Å off the site, and 3 F atoms have moved 0.7 to 0.9 Å towards the defect's site.", "At a charge of +3, HSE06 leaves a force of 0.8 eV/Å, net of any in the perfect cell, on an atom, so that state might gain up to some tenths of an eV by relaxing.", "No charge more positive than +3 was calculated, though it may reach one, so a level may be missing. Only the nearest neighbours are listed, so longer bonds may be left out.", "The charge +2 is stable by only 0.01 eV, which is within this method's error, so it may not be stable at all. HSE06 often makes so wide a gap too narrow, by a few tenths of an eV or, in the widest, by over 2 eV, so levels may lie further from one edge or both than is given, and one just inside the true gap may be missed.", "The remaining notes are on the crystal's structure and ground state.", "The crystal lies 35 meV per atom above another structure of this formula, a measured one (COD 2300449) in space group Fm-3m."]}, "run_times": {"this_property": ["Our DFT code, r²SCAN single point (12 atoms, 60 k-points): 6 s on 4 vCPUs (AMD EPYC).", "Our DFT code, HSE06 single point (12 atoms, 32 k-points): 14 s on 16 vCPUs (AMD EPYC).", "Our DFT code, r²SCAN single point with band energies (12 atoms, 160 k-points, bands at 4 k-points): 9 s on 4 vCPUs (AMD EPYC).", "Our DFT code, r²SCAN DFPT Γ-point phonons, permittivity and Born charges with their ground state (12 atoms, 60 k-points, further k-points of its own for the field's response): 15 s on 16 vCPUs (AMD EPYC).", "pydefect, finite-size charge corrections, 22 runs: 2 to 3 s each on 4 vCPUs, summing to 48 s.", "Its runs, timed or not, include those on the perfect crystal, and the semilocal search for the defect's structures."]}}